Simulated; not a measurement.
{"series": "dissociative adsorption, as the top layers change (reaction: GeH₄(g) → GeH₃* + H*; crystal: Ge; face: (001)-2×1; cover of the other sites: none; site: the two atoms of one dimer)", "what_changes": "the top layers", "about": "These values are gathered from the members' own records, and the series may have further members that aren't given here. A pair of members is compared in the methods that have both. The methods disagree on it if two put it in opposite orders, each by more than any stated margin, and it's otherwise too close to tell if one is within that margin. Signs are counted likewise. A percentage is null where the mean size is within the margin. Agreement between methods doesn't show that they're right.", "quantities": [{"quantity": "the barrier from the lowest earlier minimum on the surface to the saddle, in eV", "methods_and_checks": ["Plane-wave PAW DFT on slabs in the DFT code, with no zero-point terms. A learned potential proposed the structures, r²SCAN+rVV10 converged them, and any other method is a single point on those. This sort of step missed our check against measurements. Against 3 measured activation energies of hydrides' and HCl's sticking on Si(001) and Ge(001), with zero-point terms added and the lowest of our mechanisms for each, r²SCAN+rVV10 was off by 0.33 eV on average (98% of their mean size), and too low in each. On the same structures the error was 0.26 eV (77%) in HSE06-D3(BJ), 0.21 eV (62%) in rev-vdW-DF2, 0.19 eV (57%) in RPBE. An apparent activation energy of sticking is only a rough measure of the saddle's energy from the gas. RPBE has no dispersion term, so can put a state that dispersion binds, as it does a large adsorbed molecule, far too high. The methods' agreement is therefore also counted without it."], "members": [{"member": "the crystal's own, at the two atoms of one dimer (bare Ge and bare Ge)", "r²SCAN+rVV10": 0.62, "HSE06-D3(BJ)": 0.72, "rev-vdW-DF2": 0.67, "RPBE": 0.56}, {"member": "with its top layer of Si, at the two atoms of one dimer (bare Si and bare Si)", "r²SCAN+rVV10": 0.31, "HSE06-D3(BJ)": 0.34, "rev-vdW-DF2": 0.34, "RPBE": 0.2}], "agreement": {"margin": 0.03, "all methods but RPBE": {"on_each_member's_sign": {"agree": 2, "disagree": 0}, "on_each_pair's_order": {"agree": 1, "disagree": 0}}, "all methods": {"on_each_member's_sign": {"agree": 2, "disagree": 0}, "on_each_pair's_order": {"agree": 1, "disagree": 0}}, "HSE06-D3(BJ) against r²SCAN+rVV10": {"on_each_member's_sign": {"agree": 2, "disagree": 0}, "on_each_pair's_order": {"agree": 1, "disagree": 0}, "mean_difference": 0.065, "mean_absolute_difference_as_percent_of_the_mean_size": 14.0, "mean_absolute_difference_in_changes_between_members_as_percent_of_their_mean_size": 22.6}, "rev-vdW-DF2 against r²SCAN+rVV10": {"on_each_member's_sign": {"agree": 2, "disagree": 0}, "on_each_pair's_order": {"agree": 1, "disagree": 0}, "mean_difference": 0.04, "mean_absolute_difference_as_percent_of_the_mean_size": 8.6, "mean_absolute_difference_in_changes_between_members_as_percent_of_their_mean_size": 6.5}, "RPBE against r²SCAN+rVV10": {"on_each_member's_sign": {"agree": 2, "disagree": 0}, "on_each_pair's_order": {"agree": 1, "disagree": 0}, "mean_difference": -0.085, "mean_absolute_difference_as_percent_of_the_mean_size": 18.3, "mean_absolute_difference_in_changes_between_members_as_percent_of_their_mean_size": 16.1}}}, {"quantity": "the largest rise on the whole way from the reactants to the products, any desorption included, in eV", "methods_and_checks": ["Plane-wave PAW DFT on slabs in the DFT code, with no zero-point terms. A learned potential proposed the structures, r²SCAN+rVV10 converged them, and any other method is a single point on those. This sort of step missed our check against measurements. Against 3 measured activation energies of hydrides' and HCl's sticking on Si(001) and Ge(001), with zero-point terms added and the lowest of our mechanisms for each, r²SCAN+rVV10 was off by 0.33 eV on average (98% of their mean size), and too low in each. On the same structures the error was 0.26 eV (77%) in HSE06-D3(BJ), 0.21 eV (62%) in rev-vdW-DF2, 0.19 eV (57%) in RPBE. An apparent activation energy of sticking is only a rough measure of the saddle's energy from the gas. RPBE has no dispersion term, so can put a state that dispersion binds, as it does a large adsorbed molecule, far too high. The methods' agreement is therefore also counted without it."], "members": [{"member": "the crystal's own, at the two atoms of one dimer (bare Ge and bare Ge)", "r²SCAN+rVV10": 0.62, "HSE06-D3(BJ)": 0.72, "rev-vdW-DF2": 0.67, "RPBE": 0.73}, {"member": "with its top layer of Si, at the two atoms of one dimer (bare Si and bare Si)", "r²SCAN+rVV10": 0.31, "HSE06-D3(BJ)": 0.34, "rev-vdW-DF2": 0.34, "RPBE": 0.3}], "agreement": {"margin": 0.03, "all methods but RPBE": {"on_each_member's_sign": {"agree": 2, "disagree": 0}, "on_each_pair's_order": {"agree": 1, "disagree": 0}}, "all methods": {"on_each_member's_sign": {"agree": 2, "disagree": 0}, "on_each_pair's_order": {"agree": 1, "disagree": 0}}, "HSE06-D3(BJ) against r²SCAN+rVV10": {"on_each_member's_sign": {"agree": 2, "disagree": 0}, "on_each_pair's_order": {"agree": 1, "disagree": 0}, "mean_difference": 0.065, "mean_absolute_difference_as_percent_of_the_mean_size": 14.0, "mean_absolute_difference_in_changes_between_members_as_percent_of_their_mean_size": 22.6}, "rev-vdW-DF2 against r²SCAN+rVV10": {"on_each_member's_sign": {"agree": 2, "disagree": 0}, "on_each_pair's_order": {"agree": 1, "disagree": 0}, "mean_difference": 0.04, "mean_absolute_difference_as_percent_of_the_mean_size": 8.6, "mean_absolute_difference_in_changes_between_members_as_percent_of_their_mean_size": 6.5}, "RPBE against r²SCAN+rVV10": {"on_each_member's_sign": {"agree": 2, "disagree": 0}, "on_each_pair's_order": {"agree": 1, "disagree": 0}, "mean_difference": 0.05, "mean_absolute_difference_as_percent_of_the_mean_size": 12.9, "mean_absolute_difference_in_changes_between_members_as_percent_of_their_mean_size": 38.7}}}, {"quantity": "the saddle's energy from the gas, in eV", "methods_and_checks": ["Plane-wave PAW DFT on slabs in the DFT code, with no zero-point terms. A learned potential proposed the structures, r²SCAN+rVV10 converged them, and any other method is a single point on those. This sort of step missed our check against measurements. Against 3 measured activation energies of hydrides' and HCl's sticking on Si(001) and Ge(001), with zero-point terms added and the lowest of our mechanisms for each, r²SCAN+rVV10 was off by 0.33 eV on average (98% of their mean size), and too low in each. On the same structures the error was 0.26 eV (77%) in HSE06-D3(BJ), 0.21 eV (62%) in rev-vdW-DF2, 0.19 eV (57%) in RPBE. An apparent activation energy of sticking is only a rough measure of the saddle's energy from the gas. RPBE has no dispersion term, so can put a state that dispersion binds, as it does a large adsorbed molecule, far too high. The methods' agreement is therefore also counted without it."], "members": [{"member": "the crystal's own, at the two atoms of one dimer (bare Ge and bare Ge)", "r²SCAN+rVV10": 0.22, "HSE06-D3(BJ)": 0.22, "rev-vdW-DF2": 0.36, "RPBE": 0.73}, {"member": "with its top layer of Si, at the two atoms of one dimer (bare Si and bare Si)", "r²SCAN+rVV10": -0.15, "HSE06-D3(BJ)": -0.21, "rev-vdW-DF2": -0.04, "RPBE": 0.3}], "agreement": {"margin": 0.03, "all methods but RPBE": {"on_each_member's_sign": {"agree": 2, "disagree": 0}, "on_each_pair's_order": {"agree": 1, "disagree": 0}}, "all methods": {"on_each_member's_sign": {"agree": 1, "disagree": 1}, "on_each_pair's_order": {"agree": 1, "disagree": 0}}, "HSE06-D3(BJ) against r²SCAN+rVV10": {"on_each_member's_sign": {"agree": 2, "disagree": 0}, "on_each_pair's_order": {"agree": 1, "disagree": 0}, "mean_difference": -0.03, "mean_absolute_difference_as_percent_of_the_mean_size": 16.2, "mean_absolute_difference_in_changes_between_members_as_percent_of_their_mean_size": 16.2}, "rev-vdW-DF2 against r²SCAN+rVV10": {"on_each_member's_sign": {"agree": 2, "disagree": 0}, "on_each_pair's_order": {"agree": 1, "disagree": 0}, "mean_difference": 0.125, "mean_absolute_difference_as_percent_of_the_mean_size": 67.6, "mean_absolute_difference_in_changes_between_members_as_percent_of_their_mean_size": 8.1}, "RPBE against r²SCAN+rVV10": {"on_each_member's_sign": {"agree": 1, "disagree": 1}, "on_each_pair's_order": {"agree": 1, "disagree": 0}, "mean_difference": 0.48, "mean_absolute_difference_as_percent_of_the_mean_size": 259.5, "mean_absolute_difference_in_changes_between_members_as_percent_of_their_mean_size": 16.2}}}, {"quantity": "the adsorption energy, in eV", "methods_and_checks": ["Plane-wave PAW DFT on slabs in the DFT code, with no zero-point terms. A learned potential proposed the structures, r²SCAN+rVV10 converged them, and any other method is a single point on those. This sort of step missed our check against measurements. Against 3 measured activation energies of hydrides' and HCl's sticking on Si(001) and Ge(001), with zero-point terms added and the lowest of our mechanisms for each, r²SCAN+rVV10 was off by 0.33 eV on average (98% of their mean size), and too low in each. On the same structures the error was 0.26 eV (77%) in HSE06-D3(BJ), 0.21 eV (62%) in rev-vdW-DF2, 0.19 eV (57%) in RPBE. An apparent activation energy of sticking is only a rough measure of the saddle's energy from the gas. RPBE has no dispersion term, so can put a state that dispersion binds, as it does a large adsorbed molecule, far too high. The methods' agreement is therefore also counted without it."], "members": [{"member": "the crystal's own, at the two atoms of one dimer (bare Ge and bare Ge)", "r²SCAN+rVV10": -0.4, "HSE06-D3(BJ)": -0.5, "rev-vdW-DF2": -0.31, "RPBE": 0.17}, {"member": "with its top layer of Si, at the two atoms of one dimer (bare Si and bare Si)", "r²SCAN+rVV10": -0.46, "HSE06-D3(BJ)": -0.56, "rev-vdW-DF2": -0.38, "RPBE": 0.11}], "agreement": {"margin": 0.03, "all methods but RPBE": {"on_each_member's_sign": {"agree": 2, "disagree": 0}, "on_each_pair's_order": {"agree": 1, "disagree": 0}}, "all methods": {"on_each_member's_sign": {"agree": 0, "disagree": 2}, "on_each_pair's_order": {"agree": 1, "disagree": 0}}, "HSE06-D3(BJ) against r²SCAN+rVV10": {"on_each_member's_sign": {"agree": 2, "disagree": 0}, "on_each_pair's_order": {"agree": 1, "disagree": 0}, "mean_difference": -0.1, "mean_absolute_difference_as_percent_of_the_mean_size": 23.3, "mean_absolute_difference_in_changes_between_members_as_percent_of_their_mean_size": 0.0}, "rev-vdW-DF2 against r²SCAN+rVV10": {"on_each_member's_sign": {"agree": 2, "disagree": 0}, "on_each_pair's_order": {"agree": 1, "disagree": 0}, "mean_difference": 0.085, "mean_absolute_difference_as_percent_of_the_mean_size": 19.8, "mean_absolute_difference_in_changes_between_members_as_percent_of_their_mean_size": 16.7}, "RPBE against r²SCAN+rVV10": {"on_each_member's_sign": {"agree": 0, "disagree": 2}, "on_each_pair's_order": {"agree": 1, "disagree": 0}, "mean_difference": 0.57, "mean_absolute_difference_as_percent_of_the_mean_size": 132.6, "mean_absolute_difference_in_changes_between_members_as_percent_of_their_mean_size": 0.0}}}, {"quantity": "the reaction energy, in eV", "methods_and_checks": ["Plane-wave PAW DFT on slabs in the DFT code, with no zero-point terms. A learned potential proposed the structures, r²SCAN+rVV10 converged them, and any other method is a single point on those. This sort of step missed our check against measurements. Against 3 measured activation energies of hydrides' and HCl's sticking on Si(001) and Ge(001), with zero-point terms added and the lowest of our mechanisms for each, r²SCAN+rVV10 was off by 0.33 eV on average (98% of their mean size), and too low in each. On the same structures the error was 0.26 eV (77%) in HSE06-D3(BJ), 0.21 eV (62%) in rev-vdW-DF2, 0.19 eV (57%) in RPBE. An apparent activation energy of sticking is only a rough measure of the saddle's energy from the gas. RPBE has no dispersion term, so can put a state that dispersion binds, as it does a large adsorbed molecule, far too high. The methods' agreement is therefore also counted without it."], "members": [{"member": "the crystal's own, at the two atoms of one dimer (bare Ge and bare Ge)", "r²SCAN+rVV10": -1.64, "HSE06-D3(BJ)": -1.69, "rev-vdW-DF2": -1.27, "RPBE": -0.94}, {"member": "with its top layer of Si, at the two atoms of one dimer (bare Si and bare Si)", "r²SCAN+rVV10": -2.42, "HSE06-D3(BJ)": -2.45, "rev-vdW-DF2": -2.1, "RPBE": -1.76}], "agreement": {"margin": 0.03, "all methods but RPBE": {"on_each_member's_sign": {"agree": 2, "disagree": 0}, "on_each_pair's_order": {"agree": 1, "disagree": 0}}, "all methods": {"on_each_member's_sign": {"agree": 2, "disagree": 0}, "on_each_pair's_order": {"agree": 1, "disagree": 0}}, "HSE06-D3(BJ) against r²SCAN+rVV10": {"on_each_member's_sign": {"agree": 2, "disagree": 0}, "on_each_pair's_order": {"agree": 1, "disagree": 0}, "mean_difference": -0.04, "mean_absolute_difference_as_percent_of_the_mean_size": 2.0, "mean_absolute_difference_in_changes_between_members_as_percent_of_their_mean_size": 2.6}, "rev-vdW-DF2 against r²SCAN+rVV10": {"on_each_member's_sign": {"agree": 2, "disagree": 0}, "on_each_pair's_order": {"agree": 1, "disagree": 0}, "mean_difference": 0.345, "mean_absolute_difference_as_percent_of_the_mean_size": 17.0, "mean_absolute_difference_in_changes_between_members_as_percent_of_their_mean_size": 6.4}, "RPBE against r²SCAN+rVV10": {"on_each_member's_sign": {"agree": 2, "disagree": 0}, "on_each_pair's_order": {"agree": 1, "disagree": 0}, "mean_difference": 0.68, "mean_absolute_difference_as_percent_of_the_mean_size": 33.5, "mean_absolute_difference_in_changes_between_members_as_percent_of_their_mean_size": 5.1}}}]}